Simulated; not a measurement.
{"material": "amorphous SiO₂/largely crystalline HfO₂ with an oxide layer of 75% U and 25% Be", "family": "dipole layers between amorphous silica and largely crystalline hafnia", "design": {"dopant": "Be", "codopant": "U", "share": 75}, "added_cations_1e14_per_cm2": {"Be": 1.81, "U": 5.44}, "method": "Learned potentials made this structure. NEP89 quenched the two films, and PET-MAD relaxed them, and then, with every mass set to 25 u, melted the middle of the stack at 5000 K, held it at 3200 K for 4.5 ps, cooled it to 1400 K in 9 ps and then to 100 K, and relaxed it. r²SCAN at 500 eV (PAW, Γ point, dipole correction) then relaxed it for up to 12 steps, towards 0.12 eV/Å. Atoms tagged 0 stayed where the potentials put them, and those tagged 2 moved as one body. The undoped stacks' and crystalline oxides' values were calculated beforehand in the DFT code, with the same PAW files. A threshold shift is the vacuum step of a blank, which is the same stack with a layer of HfO₂, less this stack's.", "check_against_measurements": "This method missed its check: for six elements, differences between mean shifts were 0.32 V off, where 0.25 was allowed and predicting no change gives 0.44. That supports a large change's direction, and not its size. The other quantities are unchecked. No measured shift was compared for Be. No measured shift was compared for U.", "limits": "There is no silicon channel, gate metal or fixed charge, and the layer was put at the interface by hand. The potentials have no explicit long-range electrostatics. PET-MAD's energies favour large dipoles more than r²SCAN's do, so it probably exaggerates differences between layers. The slab's free faces can set its gap. The melt's height is fixed by an assumed volume for each oxide, which the added thickness mostly repeats.", "note": "This is one small glass. Its step scatters from glass to glass by 0.6 to 1.2 V, depending on the layer, so only the mean of many is a prediction. A state's shares are as the DFT code divides it among the atoms, and another division would give other shares.", "zero_of_the_shifts": "The blank only adds HfO₂ to HfO₂, which should shift nothing, yet its vacuum step lies 0.26 ± 0.05 V from that of the stack with no layer, for an unknown cause. So the zero of these shifts is unsure by about that much, and those from the blank were mostly more negative than the measured ones. This layer's mean shift is negative from the blank and positive from the stack with no layer, so the calculation doesn't show which way it moves a threshold.", "threshold_shift_of_all_cells_V": {"mean": -0.044, "standard_error": 0.062, "cells": 123, "mean_from_the_stack_with_no_layer": 0.228}, "r2SCAN": {"vacuum_step_hafnia_less_silica_eV": -1.016, "slab_gap_eV": 1.827, "highest_filled_state_shares": {"O": 0.93, "Si": 0.06, "Hf": 0.0, "U": 0.01, "Be": 0.0}, "lowest_empty_state_shares": {"O": 0.1, "Si": 0.0, "Hf": 0.0, "U": 0.89, "Be": 0.0}, "threshold_shift_V": -0.573, "largest_force_left_eV_per_angstrom": 0.977, "dopants": {"Be": {"effective_coordination_number": 3.07, "oxygen_bond_angstrom": 1.57, "share_of_its_oxygens_on_Si": 0.17, "share_of_its_oxygens_on_Hf": 0.83}, "U": {"effective_coordination_number": 3.8, "oxygen_bond_angstrom": 1.968, "share_of_its_oxygens_on_Si": 0.13, "share_of_its_oxygens_on_Hf": 0.43}}, "Si_O_Si_bridges": 45, "oxygens_on_one_Si": 5, "O_O_bonds": 0}, "structure_from_the_learned_potentials": {"cell_angstrom": [10.5, 10.5, 30.0], "elements": "O Si O O Si O O O O O O O Si Si O O Si Si O O Si O O O O O O Si Si O Si Si O Si Si Si O Si O O O Si Si O O O O O Si Si O O Si Si O O O O O O Si O O O O Si O O O O Si O O O O Hf O O Hf O O O O O O O Hf O O O O O O Hf O O O O Hf O O O Hf Hf O O Hf Hf O O O O O O O O Hf O Hf O Hf Hf O Hf O Hf O Hf O Hf Hf O Hf O O Hf O Hf Hf O O Hf O Hf O U U O U O O Be U O U O O O O O O O O O O O O O O O U Be", "tags": "1110101000100111000001001001111110110001010111110001001000010100101100101222221122111122212121221122121111222111111212221222212121112121222112111111111111111111111111111111", "positions_angstrom": [[1.923, 3.086, 9.962], [2.059, 7.825, 12.057], [10.169, 1.905, 11.097], [10.174, 3.996, 5.375], [5.951, 1.74, 11.963], [6.128, 1.006, 5.852], [5.671, 1.736, 10.334], [4.032, 7.667, 8.476], [0.287, 7.834, 7.69], [8.171, 8.088, 8.04], [5.399, 4.102, 16.934], [9.475, 1.37, 5.766], [5.433, 10.312, 6.747], [3.185, 4.07, 9.658], [9.843, 8.458, 10.005], [9.102, 10.14, 11.789], [9.619, 8.668, 8.44], [2.504, 10.096, 7.008], [2.319, 4.42, 5.753], [2.261, 8.677, 6.206], [0.765, 8.012, 6.146], [6.904, 6.916, 10.138], [1.303, 0.606, 6.636], [10.314, 9.224, 5.535], [8.449, 7.586, 12.114], [5.412, 8.695, 6.429], [7.575, 3.194, 5.676], [1.163, 5.144, 13.318], [4.691, 9.355, 12.018], [5.499, 3.109, 12.729], [6.915, 7.083, 11.767], [8.751, 1.085, 11.171], [10.123, 4.248, 9.986], [4.936, 7.294, 7.172], [5.745, 4.575, 13.491], [0.53, 3.253, 10.85], [6.409, 2.52, 7.979], [6.594, 1.3, 9.04], [6.242, 6.45, 7.619], [3.998, 4.748, 10.744], [8.523, 5.543, 8.598], [9.605, 8.616, 11.603], [10.264, 0.127, 6.42], [8.073, 1.044, 9.674], [2.088, 6.297, 12.616], [3.272, 8.776, 12.658], [2.172, 6.965, 15.512], [5.877, 8.264, 12.216], [9.132, 2.937, 6.083], [0.816, 5.0, 6.007], [6.099, 10.469, 8.23], [2.301, 7.845, 10.437], [6.217, 2.586, 6.354], [9.75, 4.507, 8.472], [4.416, 5.101, 14.281], [9.269, 3.171, 7.687], [0.504, 5.069, 7.605], [4.152, 6.164, 6.295], [0.719, 6.55, 5.442], [4.377, 9.466, 10.422], [3.755, 4.588, 6.526], [8.425, 0.01, 16.391], [2.544, 9.824, 8.6], [3.454, 4.271, 8.09], [0.549, 8.407, 12.326], [7.463, 6.754, 8.612], [7.585, 1.689, 12.134], [9.941, 2.412, 15.092], [3.888, 0.28, 6.606], [4.923, 3.544, 6.027], [3.305, 8.691, 9.492], [9.679, 10.195, 7.882], [4.034, 0.808, 20.983], [2.865, 2.488, 22.605], [0.139, 2.479, 22.8], [4.269, 7.729, 23.095], [2.897, 0.731, 24.556], [8.149, 0.731, 24.557], [0.148, 4.262, 19.278], [1.572, 0.715, 20.78], [0.133, 5.976, 22.804], [8.143, 4.23, 24.571], [1.596, 7.806, 20.569], [3.426, 7.957, 17.511], [1.325, 2.554, 19.003], [0.446, 7.886, 17.152], [9.516, 4.226, 23.096], [2.893, 4.228, 24.566], [0.458, 0.724, 24.615], [9.379, 6.047, 19.032], [2.857, 5.974, 22.608], [1.322, 5.962, 18.842], [8.107, 5.974, 22.61], [7.886, 6.012, 20.402], [8.116, 2.49, 22.61], [0.14, 9.474, 22.796], [6.787, 0.699, 20.797], [2.848, 2.082, 16.235], [1.607, 2.479, 24.188], [8.146, 7.727, 24.561], [0.11, 4.22, 17.076], [5.705, 7.734, 24.625], [7.204, 5.448, 16.624], [0.212, 0.773, 19.289], [0.067, 1.187, 17.216], [9.289, 4.223, 20.894], [4.269, 4.23, 23.095], [6.858, 2.482, 24.192], [5.386, 9.479, 22.804], [6.74, 7.818, 20.303], [9.311, 0.756, 20.932], [4.075, 5.677, 18.765], [9.229, 7.74, 20.923], [1.555, 4.315, 20.753], [1.703, 9.782, 18.689], [0.455, 7.727, 24.62], [5.359, 4.133, 19.189], [5.709, 0.73, 24.618], [9.521, 7.725, 23.092], [5.702, 4.23, 24.624], [7.975, 9.541, 20.367], [4.275, 0.732, 23.092], [2.894, 7.727, 24.563], [6.853, 5.979, 24.196], [5.39, 2.483, 22.803], [7.916, 2.486, 20.516], [5.382, 5.982, 22.809], [2.779, 9.515, 20.485], [2.864, 9.478, 22.607], [2.778, 5.959, 20.369], [0.096, 7.709, 19.235], [9.286, 2.415, 19.003], [1.606, 9.474, 24.188], [2.53, 4.713, 16.8], [8.116, 9.477, 22.608], [2.7, 2.524, 20.51], [0.452, 4.226, 24.622], [9.526, 0.726, 23.09], [6.856, 9.479, 24.19], [4.087, 7.546, 21.0], [6.901, 8.885, 15.262], [1.602, 5.974, 24.192], [6.44, 1.678, 15.92], [5.349, 0.789, 19.33], [4.577, 9.364, 19.527], [0.395, 6.032, 16.141], [3.952, 5.748, 16.35], [8.104, 3.597, 16.899], [5.869, 9.846, 16.346], [10.457, 5.941, 14.076], [4.57, 0.266, 17.365], [6.027, 3.152, 15.825], [2.384, 9.113, 16.527], [6.865, 5.584, 18.573], [8.38, 1.732, 16.884], [6.707, 4.211, 14.801], [4.071, 4.258, 20.927], [5.614, 6.725, 16.213], [6.659, 2.404, 18.856], [6.757, 4.25, 20.704], [4.152, 9.315, 15.334], [6.888, 10.117, 18.438], [1.636, 4.212, 14.576], [9.546, 9.51, 19.069], [6.504, 5.702, 12.555], [5.2, 0.355, 12.515], [8.879, 6.343, 16.195], [1.485, 10.277, 15.442], [4.12, 2.473, 19.061], [0.817, 4.011, 12.216], [1.15, 2.392, 15.805], [5.236, 8.127, 20.155]]}, "structure_after_r2SCAN": {"cell_angstrom": [10.5, 10.5, 30.0], "elements": "O Si O O Si O O O O O O O Si Si O O Si Si O O Si O O O O O O Si Si O Si Si O Si Si Si O Si O O O Si Si O O O O O Si Si O O Si Si O O O O O O Si O O O O Si O O O O Si O O O O Hf O O Hf O O O O O O O Hf O O O O O O Hf O O O O Hf O O O Hf Hf O O Hf Hf O O O O O O O O Hf O Hf O Hf Hf O Hf O Hf O Hf O Hf Hf O Hf O O Hf O Hf Hf O O Hf O Hf O U U O U O O Be U O U O O O O O O O O O O O O O O O U Be", "tags": "1110101000100111000001001001111110110001010111110001001000010100101100101222221122111122212121221122121111222111111212221222212121112121222112111111111111111111111111111111", "positions_angstrom": [[1.896, 2.999, 9.848], [2.151, 7.782, 12.026], [10.193, 1.894, 11.062], [10.174, 3.996, 5.375], [6.027, 1.727, 11.954], [6.128, 1.006, 5.852], [5.703, 1.744, 10.34], [4.032, 7.667, 8.476], [0.287, 7.834, 7.69], [8.171, 8.088, 8.04], [6.104, 4.279, 16.739], [9.475, 1.37, 5.766], [5.433, 10.312, 6.747], [3.186, 3.964, 9.632], [9.894, 8.436, 9.994], [9.241, 10.128, 11.768], [9.619, 8.668, 8.44], [2.504, 10.096, 7.008], [2.319, 4.42, 5.753], [2.261, 8.677, 6.206], [0.765, 8.012, 6.146], [6.908, 7.016, 10.1], [1.303, 0.606, 6.636], [10.314, 9.224, 5.535], [8.51, 7.605, 12.099], [5.412, 8.695, 6.429], [7.575, 3.194, 5.676], [1.757, 4.883, 13.172], [4.731, 9.363, 12.018], [5.686, 3.116, 12.738], [6.988, 7.144, 11.712], [8.804, 1.043, 11.139], [10.129, 4.246, 9.984], [4.936, 7.294, 7.172], [6.12, 4.578, 13.387], [0.556, 3.223, 10.792], [6.409, 2.52, 7.979], [6.594, 1.3, 9.04], [6.242, 6.45, 7.619], [3.97, 4.535, 10.792], [8.523, 5.543, 8.598], [9.694, 8.592, 11.591], [10.264, 0.127, 6.42], [8.082, 1.008, 9.661], [2.355, 6.246, 12.498], [3.308, 8.785, 12.641], [2.775, 7.168, 15.359], [5.911, 8.261, 12.204], [9.132, 2.937, 6.083], [0.816, 5.0, 6.007], [6.099, 10.469, 8.23], [2.326, 7.862, 10.412], [6.217, 2.586, 6.354], [9.75, 4.507, 8.472], [4.898, 5.239, 14.262], [9.269, 3.171, 7.687], [0.504, 5.069, 7.605], [4.152, 6.164, 6.295], [0.719, 6.55, 5.442], [4.41, 9.474, 10.42], [3.755, 4.588, 6.526], [9.31, 0.152, 15.763], [2.544, 9.824, 8.6], [3.454, 4.271, 8.09], [0.611, 8.266, 12.338], [7.463, 6.754, 8.612], [7.649, 1.613, 12.124], [10.669, 2.522, 14.902], [3.888, 0.28, 6.606], [4.923, 3.544, 6.027], [3.332, 8.71, 9.484], [9.679, 10.195, 7.882], [4.942, 0.971, 20.726], [3.783, 2.647, 22.39], [1.057, 2.639, 22.585], [5.187, 7.888, 22.88], [3.815, 0.89, 24.341], [9.067, 0.891, 24.342], [0.969, 4.399, 19.095], [2.469, 0.854, 20.559], [1.051, 6.135, 22.589], [9.061, 4.39, 24.356], [2.505, 7.95, 20.411], [4.125, 8.116, 17.278], [2.114, 2.698, 18.847], [1.128, 8.126, 17.007], [10.434, 4.386, 22.88], [3.811, 4.387, 24.351], [1.376, 0.884, 24.4], [10.234, 6.243, 18.796], [3.774, 6.133, 22.393], [2.135, 6.162, 18.599], [9.024, 6.133, 22.395], [8.752, 6.153, 20.165], [9.034, 2.649, 22.395], [1.058, 9.634, 22.581], [7.669, 0.767, 20.37], [3.56, 2.172, 16.123], [2.525, 2.638, 23.973], [9.064, 7.886, 24.346], [0.771, 4.351, 16.957], [6.622, 7.893, 24.41], [7.928, 5.588, 16.383], [1.043, 0.928, 19.108], [0.824, 1.303, 17.023], [10.145, 4.384, 20.669], [5.187, 4.39, 22.88], [7.776, 2.641, 23.977], [6.303, 9.638, 22.588], [7.648, 8.004, 20.056], [10.201, 0.925, 20.758], [4.824, 5.817, 18.5], [10.15, 7.891, 20.741], [2.426, 4.498, 20.525], [2.448, 9.842, 18.565], [1.372, 7.887, 24.405], [6.189, 4.297, 18.976], [6.627, 0.89, 24.403], [10.439, 7.884, 22.877], [6.62, 4.39, 24.409], [8.895, 9.668, 20.294], [5.193, 0.892, 22.876], [3.812, 7.886, 24.348], [7.771, 6.139, 23.98], [6.308, 2.642, 22.587], [8.731, 2.633, 20.29], [6.3, 6.141, 22.594], [3.695, 9.672, 20.27], [3.781, 9.637, 22.392], [3.623, 6.131, 20.172], [0.978, 7.944, 19.102], [10.049, 2.545, 18.776], [2.524, 9.634, 23.972], [3.135, 4.872, 16.443], [9.033, 9.637, 22.393], [3.558, 2.673, 20.301], [1.37, 4.385, 24.406], [10.444, 0.886, 22.875], [7.774, 9.638, 23.974], [5.011, 7.704, 20.763], [7.41, 9.397, 14.525], [2.52, 6.134, 23.977], [7.156, 1.764, 15.62], [6.142, 0.973, 18.93], [5.495, 9.522, 19.254], [1.071, 6.224, 16.223], [4.637, 5.943, 16.22], [8.662, 3.649, 16.53], [6.518, 10.077, 15.873], [11.24, 5.449, 14.323], [5.175, 0.308, 17.061], [6.913, 3.299, 15.691], [3.097, 9.292, 16.276], [7.684, 5.735, 18.346], [9.145, 1.739, 16.599], [7.273, 4.33, 14.531], [4.949, 4.426, 20.698], [6.355, 6.896, 16.014], [7.421, 2.623, 18.678], [7.625, 4.43, 20.492], [4.745, 9.376, 14.996], [7.655, 10.6, 17.706], [2.635, 3.758, 13.96], [10.304, 9.688, 18.874], [6.682, 5.684, 12.348], [5.234, 0.37, 12.497], [9.559, 6.594, 16.048], [2.201, 10.466, 15.174], [4.902, 2.639, 18.798], [0.937, 4.007, 12.112], [1.911, 2.467, 15.542], [6.14, 8.303, 19.905]]}, "run_times": ["melt and quench of 2 cells with the learned potential PET-MAD, 64 runs (172 atoms): 2,895 to 4,950 s each on 4 vCPUs (AMD EPYC, Intel Xeon).", "r²SCAN relaxation, 128 runs (172 atoms): 465 to 4,455 s each on 16 vCPUs (AMD EPYC, Intel Xeon).", "HSE06 single point, 4 runs (172 atoms): 569 to 924 s each on 16 vCPUs (AMD EPYC)."]}